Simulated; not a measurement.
{"formula": "VMn2Fe", "space_group": "F-43m", "property": "Bader charges", "method": {"name": "r²SCAN, with Bader's analysis of the density", "program": "our DFT code", "known_error": "In our tests on over 100 crystals, our DFT code's and VASP's mean charges of an element differed by 0.01 e in the median, and by about 0.3 e at most, in perchlorates, where our DFT code's match a calculation with all the electrons."}, "notes": ["Sites are numbered by element in the order of the structure's list, and are given only where an element's atoms differ by 0.05 e or more.", "A Bader charge is not an oxidation state: in a salt it's usually smaller, and in an alloy it also counts how the atoms share the space.", "Our own script averages the atoms' charges, and gives any maximum of the density on a bond between two like atoms of a non-metal or metalloid to those atoms.", "Electrons between the atoms, as in an electride, count as an atom's unless the density has a maximum there.", "The remaining notes are on the crystal's structure and ground state.", "r²SCAN puts the magnetic metals Cr, Fe and Co too low in energy beside many of their compounds, so one that has been made can seem unstable, most of all where that element is among its competing phases.", "r²SCAN can give a metal moments that are too large, or that the real one lacks, and can choose the wrong order.", "r²SCAN's large moments on Mn made several metals' volumes over 5% too large in our tests."], "values": {"mean_charges_e": {"V": 0.63, "Mn": -0.06, "Fe": -0.51}, "charges_of_unlike_sites_e": {"Mn1": 0.03, "Mn2": -0.16}, "mean_basin_volumes_Å3": {"V": 12.1, "Mn": 13.9, "Fe": 15.0}}, "structure": {"cell": {"a": 6.035}, "sites": [["V", "4a", 0, 0, 0], ["Mn", "4b", 0.5, 0.5, 0.5], ["Mn", "4c", 0.25, 0.25, 0.25], ["Fe", "4d", 0.75, 0.75, 0.75]], "relaxed_in": "r²SCAN", "starting_structure": "a calculated one from the Open Quantum Materials Database"}, "ground_state": {"method": "r²SCAN", "program": "our DFT code", "energy_above_hull_meV_per_atom": 121, "magnetic_order": "ferrimagnetic"}, "run_times": {"this_property": ["Our DFT code, r²SCAN single point with Bader charges (4 atoms, 16×16×16 k-mesh, spin-polarised): 49 s on 4 vCPUs (AMD EPYC)."]}}